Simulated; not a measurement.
{"formula": "PdGaTeO6", "space_group": "C2/c", "property": "phonon spectrum", "method": {"name": "harmonic phonons by finite displacements in r²SCAN", "program": "The DFT code for the forces and phonopy 4.13 for the interpolation, with our own scripts for the force constants and sums", "known_error": "In our tests of r²SCAN on magnetic insulators, mostly with a U, the highest optical frequency at Γ, without any longitudinal shift, was typically 1% from the measured one and at worst 35% (17 crystals), and the entropy, which lacks the spins' part, up to 22% too low (4)."}, "notes": ["The force constants are from frozen waves at 6 distinct wavevectors, on a superlattice that is at least 10 Å across.", "The LO–TO splitting is from Born charges and ε∞ found by perturbation theory with PBEsol+U, on the crystal as relaxed in PBEsol+U, with a U of 3.5 eV on Pd, so the longitudinal modes and the highest frequency are less sure than the rest.", "The optical frequencies at Γ are without the shift of the longitudinal modes.", "The sums over the modes are given whether or not the crystal survives to each temperature, and leave out anharmonicity, thermal expansion and the spins' part.", "An instability between the calculated wavevectors could be missed, as could a weak one to a uniform strain.", "The Debye temperature is that of a Debye spectrum with the same mean frequency, and can lie far from the usual one, which rests on the sound waves.", "The dispersion's lines are in the reciprocal axes of the conventional cell, and run from Γ up to the wave that doubles the primitive cell. A point with * is interpolated, which is least sure for the lowest branches, and can make a real mode imaginary. At ζ = 0 the longitudinal modes have their shift for that direction.", "Wavevectors q are in the reciprocal axes of the conventional cell. After ≡ comes the shortest equivalent one.", "The values leave out spin–orbit coupling.", "The remaining notes are on the crystal's structure and ground state.", "r²SCAN can choose the wrong magnetic order, or give one to a crystal that really has none."], "caution": "The crystal's structure or ground state is in some doubt; see the notes after the results.", "values": {"has_imaginary_modes": false, "highest_frequency_cm-1": 705, "optical_frequencies_at_gamma_cm-1": [88, 114, 124, 144, 159, 160, 165, 196, 207, 219, 238, 250, 252, 272, 274, 295, 306, 313, 323, 328, 333, 336, 346, 351, 355, 376, 407, 429, 452, 455, 467, 493, 508, 527, 540, 545, 545, 550, 580, 580, 594, 620, 624, 629, 639, 641, 674, 687, 687, 688, 697], "highest_longitudinal_frequency_at_gamma_cm-1": 705, "frequencies_at_zone_boundary_cm-1": {"q = (0, 0, 1/2)": [53, 53, 67, 67, 103, 103, 135, 135, 184, 184, 208, 208, 231, 231, 253, 253, 268, 268, 297, 297, 317, 317, 326, 326, 344, 344, 354, 354, 396, 396, 443, 443, 471, 471, 524, 524, 534, 534, 543, 543, 561, 561, 591, 591, 630, 630, 648, 648, 661, 661, 687, 687, 690, 690], "q = (1/2, 1/2, 0)": [102, 110, 115, 122, 130, 146, 148, 161, 163, 180, 188, 195, 218, 222, 224, 248, 252, 261, 268, 286, 288, 307, 328, 334, 338, 355, 358, 391, 394, 414, 444, 455, 458, 476, 483, 508, 519, 533, 539, 546, 581, 583, 602, 604, 615, 626, 631, 647, 665, 676, 678, 692, 700, 701], "q = (1, 0, 0) ≡ (0, 1, 0)": [107, 110, 119, 121, 129, 145, 151, 153, 164, 185, 187, 198, 221, 227, 227, 237, 260, 264, 265, 297, 300, 304, 308, 319, 342, 347, 365, 388, 390, 416, 446, 463, 465, 473, 495, 509, 519, 539, 547, 558, 573, 582, 600, 609, 615, 623, 637, 637, 657, 661, 687, 688, 695, 701], "q = (1/2, 1/2, 1/2)": [107, 114, 121, 123, 125, 129, 153, 160, 173, 182, 197, 198, 204, 210, 224, 237, 256, 260, 281, 283, 291, 311, 323, 340, 344, 348, 364, 381, 406, 407, 442, 449, 472, 474, 489, 493, 527, 530, 543, 549, 578, 583, 600, 605, 618, 624, 640, 646, 659, 681, 684, 687, 694, 696], "q = (1, 0, 1/2) ≡ (0, 1, 1/2)": [114, 114, 121, 121, 129, 129, 161, 161, 175, 175, 186, 186, 221, 221, 225, 225, 265, 265, 281, 281, 307, 307, 316, 316, 344, 344, 372, 372, 402, 402, 452, 452, 471, 471, 504, 504, 530, 530, 548, 548, 578, 578, 610, 610, 624, 624, 634, 634, 658, 658, 690, 690, 694, 694]}, "dispersion_cm-1": {"(ζ, 0, 0)": {"ζ = 0": [0, 0, 0, 88, 114, 124, 145, 159, 160, 165, 196, 207, 219, 238, 250, 252, 272, 274, 302, 306, 315, 323, 328, 333, 336, 351, 354, 355, 376, 407, 429, 452, 457, 467, 506, 508, 527, 540, 545, 550, 575, 580, 594, 610, 624, 629, 639, 641, 644, 674, 687, 687, 697, 705], "ζ = 1/2*": [98, 101, 120, 124, 136, 141, 147, 158, 169, 180, 187, 192, 214, 220, 235, 244, 250, 256, 270, 284, 297, 316, 322, 326, 341, 349, 369, 383, 397, 413, 448, 450, 461, 470, 497, 506, 514, 532, 540, 549, 578, 580, 602, 605, 617, 621, 633, 645, 668, 669, 689, 693, 697, 700], "ζ = 1": [107, 110, 119, 121, 129, 145, 151, 153, 164, 185, 187, 198, 221, 227, 227, 237, 260, 264, 265, 297, 300, 304, 308, 319, 342, 347, 365, 388, 390, 416, 446, 463, 465, 473, 495, 509, 519, 539, 547, 558, 573, 582, 600, 609, 615, 623, 637, 637, 657, 661, 687, 688, 695, 701]}, "(0, ζ, 0)": {"ζ = 0": [0, 0, 0, 88, 114, 124, 144, 159, 160, 165, 197, 207, 219, 238, 250, 252, 272, 274, 295, 306, 313, 326, 328, 333, 346, 348, 351, 355, 376, 407, 429, 452, 455, 493, 502, 508, 527, 540, 545, 550, 580, 580, 591, 597, 620, 624, 638, 639, 641, 687, 687, 688, 694, 697], "ζ = 1/2*": [65, 70, 107, 119, 128, 129, 136, 144, 171, 178, 191, 200, 214, 225, 234, 255, 268, 269, 286, 291, 309, 316, 317, 331, 341, 353, 362, 367, 394, 404, 434, 458, 468, 489, 492, 504, 524, 540, 542, 562, 568, 583, 599, 602, 618, 623, 632, 635, 652, 673, 687, 691, 697, 698], "ζ = 1": [107, 110, 119, 121, 129, 145, 151, 153, 164, 185, 187, 198, 221, 227, 227, 237, 260, 264, 265, 297, 300, 304, 308, 319, 342, 347, 365, 388, 390, 416, 446, 463, 465, 473, 495, 509, 519, 539, 547, 558, 573, 582, 600, 609, 615, 623, 637, 637, 657, 661, 687, 688, 695, 701]}, "(0, 0, ζ)": {"ζ = 0": [0, 0, 0, 88, 114, 124, 144, 159, 162, 165, 196, 211, 221, 238, 251, 252, 272, 274, 296, 306, 313, 323, 328, 333, 336, 348, 351, 355, 376, 407, 429, 452, 467, 473, 508, 527, 540, 542, 545, 546, 550, 580, 581, 594, 624, 629, 639, 641, 659, 674, 687, 687, 689, 697], "ζ = 1/4*": [27, 35, 52, 76, 99, 128, 142, 143, 171, 174, 204, 213, 223, 236, 250, 254, 269, 272, 296, 302, 314, 324, 327, 327, 339, 347, 352, 354, 383, 405, 433, 451, 469, 472, 512, 529, 536, 540, 544, 544, 553, 573, 585, 594, 627, 629, 643, 645, 657, 670, 687, 687, 689, 694], "ζ = 1/2": [53, 53, 67, 67, 103, 103, 135, 135, 184, 184, 208, 208, 231, 231, 253, 253, 268, 268, 297, 297, 317, 317, 326, 326, 344, 344, 354, 354, 396, 396, 443, 443, 471, 471, 524, 524, 534, 534, 543, 543, 561, 561, 591, 591, 630, 630, 648, 648, 661, 661, 687, 687, 690, 690]}}, "density_of_states": {"bin_width_cm-1": 40, "percent_of_modes": [0, 1, 5, 8, 7, 6, 7, 7, 8, 5, 2, 6, 5, 7, 5, 8, 6, 7]}, "mean_frequency_cm-1": 392, "mean_frequency_by_element_cm-1": {"Pd": 201, "Ga": 234, "Te": 250, "O": 474}, "debye_temperature_of_the_mean_frequency_K": 752, "widest_gap_cm-1": 0, "zero_point_energy_meV_per_atom": 72.9, "vibrational_free_energy_meV_per_atom": {"50 K": 73, "100 K": 72, "200 K": 65, "298 K": 51, "600 K": -26, "1000 K": -184}, "vibrational_entropy_J_per_K_mol_atoms": {"50 K": 0.8, "100 K": 3.5, "200 K": 10.4, "298 K": 16.8, "600 K": 31.4, "1000 K": 43.5}, "isochoric_heat_capacity_J_per_K_mol_atoms": {"50 K": 2.0, "100 K": 6.4, "200 K": 13.8, "298 K": 18.2, "600 K": 22.9, "1000 K": 24.1}, "isochoric_specific_heat_at_298_K_J_per_g_K": 0.411, "mean_on_site_force_constant_N_per_m": {"Pd": 306, "Ga": 284, "Te": 675, "O": 237}, "rms_displacement_along_one_axis_at_298_K_Å": {"Pd": 0.056, "Ga": 0.067, "Te": 0.055, "O": 0.073}, "rms_displacement_along_one_axis_at_0_K_Å": {"Pd": 0.031, "Ga": 0.037, "Te": 0.028, "O": 0.052}, "rms_displacement_by_axis_at_298_K_Å": {"Pd": {"a": 0.056, "b": 0.056, "c": 0.058}, "Ga": {"a": 0.061, "b": 0.058, "c": 0.079}, "Te": {"a": 0.053, "b": 0.051, "c": 0.06}, "O": {"a": 0.072, "b": 0.071, "c": 0.078}}}, "structure": {"cell": {"a": 5.066, "b": 8.827, "c": 8.839, "beta": 91.9}, "sites": [["Pd", "4a", 0, 0, 0], ["Ga", "4e", 0, 0.3452, 0.25], ["Te", "4e", 0, 0.6792, 0.25], ["O", "8f", 0.1503, 0.4872, 0.8695], ["O", "8f", 0.1743, 0.1639, 0.8715], ["O", "8f", 0.189, 0.1888, 0.3639]], "relaxed_in": "r²SCAN", "starting_structure": "a calculated one from the Alexandria database"}, "ground_state": {"method": "r²SCAN", "program": "dft", "energy_above_hull_meV_per_atom": 85, "magnetic_order": "ferromagnetic", "kind_of_order_is_decided_in_this_method": false}, "notes_on_the_results": {"notes": ["The zone's boundary is listed only where a wave doubles the cell. The softest mode there has 36% of its kinetic energy on Te, 25% on O, 20% on Pd and 19% on Ga, and moves the atoms mostly along a.", "The spectrum has no gap wider than 6 cm⁻¹.", "The forces are those of its calculated ferromagnetic order at 0 K.", "The remaining notes are on the crystal's structure and ground state.", "The crystal's relaxation began in space group P-31c with 18 atoms in the primitive cell, and didn't keep that symmetry.", "The magnetic order is undecided, since the lowest states are too close to rank with confidence.", "The gap depends on the order: in r²SCAN and on the same k-points, another state, with opposed spins and no net moment, has a gap that is 0.27 eV wider.", "Without a U, the gap in r²SCAN of a compound with moments on an open d shell can be several times too narrow."]}, "run_times": {"this_property": ["r²SCAN single point, 134 runs (spin-polarised): from 22 s (18 atoms, 256 k-points) to 4.2 min (36 atoms, 128 k-points) on 16 vCPUs, summing to 3.9 h.", "PBEsol+U single point, 2 runs (36 atoms, 24 k-points, spin-polarised): 36 to 59 s each on 4 vCPUs (Intel Xeon).", "PBEsol+U single point, 3 runs (spin-polarised): from 9 s (18 atoms, 245 k-points) to 73 s (36 atoms, 100 k-points) on 16 vCPUs, summing to 1.7 min.", "PBEsol+U search for the lowest filling of the orbitals (36 atoms, 9 k-points, spin-polarised, light settings): 3.3 min on 4 vCPUs (Intel Xeon).", "PBEsol+U relaxation (36 atoms, 48 k-points, spin-polarised, 9 steps): 50 s on 16 vCPUs (AMD EPYC).", "PBEsol+U single point with band energies, 3 runs (18 atoms, 245 k-points, spin-polarised): from 15 s (bands at 15 k-points) to 30 s (bands at 191 k-points) on 16 vCPUs (Intel Xeon), summing to 66 s.", "PBEsol+U DFPT permittivity and Born charges with their ground state (18 atoms, 245 k-points, further k-points of its own for the field's response, spin-polarised): 84 s on 16 vCPUs (AMD EPYC).", "phonopy, phonon spectrum and thermal properties from given force constants (18 atoms): 13 s on 4 vCPUs (AMD EPYC).", "phonopy, phonon density of states from given force constants (18 atoms): 7 s on 4 vCPUs (AMD EPYC).", "phonopy, phonon dispersion from given force constants (18 atoms): 2 s on 4 vCPUs (AMD EPYC).", "Together these used 64 vCPU-hours."]}}